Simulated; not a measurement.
{"what": "the N 1s and Ga 2p XPS lines at a defect", "defect": "interstitial H", "place": "2.7 Å into the GaN from interface 1, the Ga face, (0001), of GaN under Al₀.₂₅Ga₀.₇₅N", "stack": "Al₀.₂₅Ga₀.₇₅N on GaN(0001)", "series": ["XPS lines: interstitial H in a stack of Al₀.₂₅Ga₀.₇₅N on GaN(0001), by its depth at interface 1, the Ga face, (0001), of GaN under Al₀.₂₅Ga₀.₇₅N"], "model": "The clean cell has 320 atoms and is 12.7 × 11.0 Å in the plane. It repeats 13 Å of GaN and 13 Å of Al₀.₂₅Ga₀.₇₅N, with no vacuum. The cell is a coherent (0001) superlattice of 13 Å of GaN and 13 Å of Al₀.₂₅Ga₀.₇₅N, with GaN's r²SCAN lattice constant in the plane (a = 3.184 Å). The Al₀.₂₅Ga₀.₇₅N is stretched by 0.7%. An alloy is ordered, so that each site's four neighbours have their sublattice's mean composition, and its band edges differ somewhat from a random one's. The stack has no carriers to screen its interfaces' polarisation charges, so each layer has a field, and there is no electron gas. It was built from the ideal lattices, and r²SCAN relaxed its atoms and its period.", "method": "XPS binding energies by ΔSCF in VASP 6.6.1, with plane waves to 420 eV and PAW potentials, in the screened hybrid HSE06, the meta-GGA r²SCAN and the GGA PBEsol, each self-consistent. A binding energy is the total energy with one core electron taken from one atom, less the ground state's, with the atoms held. The valence electrons relax about the hole. The hole is spherical and has no spin, and the other core electrons are frozen, so there are no multiplets, spin–orbit splittings, satellites or widths. The structures were relaxed beforehand in our DFT code's HSE06. The runs have the one k-point (¼, ¼, ¼). The electron leaves the cell, and the hole's periodic images are removed by this study's own solution of Komsa and Pasquarello's model, with the layers' calculated optical permittivities. That leaves a lone hole at its nearest interface, with the thick layer on each side going on for ever, and with any layer of under 8.5 Å between them as it is. No layer has free carriers. The defect has the lowest form that a search found near its site, from starts that were built by rule or proposed by learned potentials. It's named as it was built, and its bonds show what it became. Only a few of the added and near atoms have a hole. Most near ones were picked for a bond to an added atom or for the largest change of their potential in our DFT code, so they aren't typical. Each charge has the spin that a search for lower electronic states found in our DFT code, and keeps it with the hole. Of the charges that stayed at the defect, those given are up to three that HSE06 has lowest as the Fermi level crosses the gap of GaN, with the one at its top, and the neutral one of a bare O vacancy. None under −4 was tried, and those over +4 only for some impurities and added protons. The defect's own images are removed by that model too, with static permittivities, and its cell is lined up with the clean stack at the far atoms. The PAW files are Al_GW, Ga_d, H and N. VASP's warning from BRMIX comes once, as a charged cell's run starts from neutral atoms' densities, and is harmless there. Where mixing didn't settle, a run went on by direct minimisation, and any error from FEXCP is that first try's.", "known_errors": "Against measurements, this study's HSE06 values (r²SCAN's at metals) were off on average by 0.32 eV (28.4%) in 55 shifts of atoms at interfaces or defects (with the right sign in 50 of the 51 of 0.3 eV or more), 0.33 eV (12.1%) in 16 shifts between layers (with the right sign in 16 of the 16 of 0.3 eV or more) and 0.42 eV (42% of a typical shift of 1 eV) in 38 lines counted from another element's or from a metal's Fermi level. Our marks are 25% with nine right signs in ten for each of the first two groups, and 0.5 eV for the third. By those, the first misses. Without GeO₂'s values, whose miss led us to change Ge's PAW file, the first group was 0.29 eV (26.6%) off, and the first misses. 49 more measured values have no calculated one. A measured peak's assignment to a bonding is itself often inferred, and some were measured on another shell, as Ga's and Ge's 3d. Of the shifts in the first two groups, Ga's 6 were 0.39 eV (55%) off, too small. As a test of the frozen core, HSE06's shifts between gas molecules were set against all-electron ΔSCF in PySCF: N 1s was, on average over 5 shifts, 0.07 eV (2%) off; Ga 2p was, on average over 2 shifts, 0.08 eV (5%) too large. In r²SCAN, a cell of twice the area moved six shifts in three clean stacks by up to 0.04 eV (4% of a shift of 1 eV), and a 4 × 4 mesh of k-points by up to 0.01. A shift between two layers includes this model's interface dipole. Its error can only be judged from the band offsets, which have the functional's own error too. Over this study's defects the size checks average 0.02, 0.03 and 0.07 eV at charges 0, ±1 and ±2 (about 9, 3 and 6% of the initial-state changes), though far-reaching forms have none. At ±3 and ±4, where few have one, the correction for the defect's images averages 0.4 eV (25%). No higher charge has one, so those are the least sure. ", "conventions": "A shift is positive where the binding energy is higher, and counts from a layer's mean line in the clean stack: N 1s and Ga 2p from that of the GaN. A mean line is that of the layer's regular inner atoms, with their mean initial state and the mean screening of up to three of them. A shift's initial-state part is that of the core's Kohn–Sham level in the ground state, and its final-state part is the rest, which comes from how the hole is screened. Each binding energy is calculated as a difference from the same line in a gas, and put on an absolute scale by the measured N 1s at 405.56 eV in NH₃ (as given in Huang, J. Chem. Theory Comput., 20, 7990, 2024). A shift uses no measured value. The valence edge of GaN is its bulk's, at the layer's middle in the clean stack, in each functional's own bands, and a crystal's includes spin–orbit coupling. Its distance from this cell's last filled level is our DFT code's, with r²SCAN's for PBEsol. A measurement from the Fermi level is higher by that level's height over the edge. An IAO charge is an atom's charge in our DFT code's intrinsic atomic orbitals, in HSE06, without the hole. Atoms keep their numbers in the clean stack. A depth counts from the plane that divides two layers, which an interface's own atoms can lie on either side of. Interface 1 is the Ga face, (0001), of GaN under Al₀.₂₅Ga₀.₇₅N. Interface 2 is the N face, (000-1), of GaN against Al₀.₂₅Ga₀.₇₅N. Added atoms follow the last. A change is an atom's binding energy with the defect, less its own in the clean stack. Places in Å count from the defect's centre, with z across the layers. A size check is what a cell of twice the area, relaxed again, would add to a line's initial-state part, going by the potential at that atom in our DFT code's HSE06. The values don't include it.", "mean_lines_of_the_clean_stack": [{"line": "Ga 2p", "layer": "GaN", "inner_atoms": 48, "of_which_a_hole_counts_in_the_mean": 1, "shift_eV": "the zero", "Ga 2p binding energy from the valence edge of GaN, less that of gaseous GaCl₃ from the vacuum, eV": {"HSE06": -11.14, "r²SCAN": -10.56, "PBEsol": -10.24}, "standard_deviation_of_their_initial_state_shifts_in_PBEsol_eV": 0.02, "slope_of_the_layer's_initial_state_shifts_along_z_in_PBEsol_eV_per_nm": 0.08, "part of the line that is screening by the other layers, in the continuum model, eV": 0.0}, {"line": "N 1s", "layer": "GaN", "inner_atoms": 48, "of_which_a_hole_counts_in_the_mean": 1, "shift_eV": "the zero", "N 1s binding energy from the valence edge of GaN, eV": {"HSE06": 395.25, "r²SCAN": 395.71, "PBEsol": 396.17}, "standard_deviation_of_their_initial_state_shifts_in_PBEsol_eV": 0.02, "slope_of_the_layer's_initial_state_shifts_along_z_in_PBEsol_eV_per_nm": 0.08, "part of the line that is screening by the other layers, in the continuum model, eV": 0.0}, {"line": "Ga 2p", "layer": "Al₀.₂₅Ga₀.₇₅N", "inner_atoms": 36, "of_which_a_hole_counts_in_the_mean": 1, "shift_eV": {"HSE06": 0.1, "r²SCAN": 0.1, "PBEsol": 0.1}, "Ga 2p binding energy from the valence edge of GaN, less that of gaseous GaCl₃ from the vacuum, eV": {"HSE06": -11.04, "r²SCAN": -10.46, "PBEsol": -10.14}, "standard_deviation_of_their_initial_state_shifts_in_PBEsol_eV": 0.02, "slope_of_the_layer's_initial_state_shifts_along_z_in_PBEsol_eV_per_nm": -0.09, "part of the line that is screening by the other layers, in the continuum model, eV": 0.0}, {"line": "N 1s", "layer": "Al₀.₂₅Ga₀.₇₅N", "inner_atoms": 48, "of_which_a_hole_counts_in_the_mean": 1, "shift_eV": {"HSE06": -0.06, "r²SCAN": -0.05, "PBEsol": -0.06}, "N 1s binding energy from the valence edge of GaN, eV": {"HSE06": 395.19, "r²SCAN": 395.66, "PBEsol": 396.1}, "standard_deviation_of_their_initial_state_shifts_in_PBEsol_eV": 0.03, "slope_of_the_layer's_initial_state_shifts_along_z_in_PBEsol_eV_per_nm": -0.09, "part of the line that is screening by the other layers, in the continuum model, eV": 0.0}], "the_same_atoms_in_the_clean_stack": [{"atom": "N97", "place": "4.2 Å into the GaN from interface 1", "bonds_angstrom": {"Ga125": 1.946, "Ga121": 1.946, "Ga117": 1.946, "Ga81": 1.958}, "iao_charge": -0.85, "N 1s shift, eV": {"HSE06": 0.03, "r²SCAN": 0.03, "PBEsol": 0.02}, "parts_of_PBEsol's_shift_eV": {"initial_state": 0.03, "final_state": -0.01}}, {"atom": "Ga125", "place": "3.6 Å into the GaN from interface 1", "bonds_angstrom": {"N106": 1.945, "N104": 1.945, "N97": 1.946, "N141": 1.957}, "iao_charge": 0.85, "Ga 2p shift, eV": {"HSE06": 0.03, "r²SCAN": 0.03, "PBEsol": 0.03}, "parts_of_PBEsol's_shift_eV": {"initial_state": 0.02, "final_state": 0.01}}, {"atom": "Ga81", "place": "6.2 Å into the GaN from interface 1", "bonds_angstrom": {"N77": 1.945, "N73": 1.945, "N69": 1.946, "N97": 1.958}, "iao_charge": 0.85, "Ga 2p shift, eV": {"HSE06": 0.01, "r²SCAN": 0.01, "PBEsol": 0.01}, "parts_of_PBEsol's_shift_eV": {"initial_state": 0.01, "final_state": 0.0}}], "with_the_defect": [{"charge": "+1", "net_spin_moment_mu_B": 0, "Fermi levels at which our DFT code's HSE06 has it lowest of the charges that stayed at the defect, in eV over the valence edge of GaN where that layer comes nearest, in a gap of 3.21 eV": [0.0, 2.87], "place": "5.0 Å into the GaN from interface 1", "new_bonds_angstrom": {"N97–H321": 1.0}, "broken_bonds_angstrom": {"Ga81–N97": 2.96}, "atoms_with_a_hole": [{"atom": "N97", "which": "bonded to the added H", "place": "3.9 Å into the GaN from interface 1", "bonds_angstrom": {"H321": 1.005, "Ga121": 1.955, "Ga117": 1.955, "Ga125": 1.955}, "iao_charge": -0.79, "N 1s shift, eV": {"HSE06": 1.29, "r²SCAN": 1.28, "PBEsol": 1.11}, "parts_of_PBEsol's_shift_eV": {"initial_state": 0.73, "final_state": 0.38}, "change_eV": {"HSE06": 1.26, "r²SCAN": 1.25, "PBEsol": 1.09}, "parts_of_PBEsol's_change_eV": {"initial_state": 0.7, "final_state": 0.39}, "size_check_eV": 0.02}, {"atom": "Ga125", "which": "2.4 Å from the defect's centre", "place": "3.5 Å into the GaN from interface 1", "bonds_angstrom": {"N141": 1.93, "N106": 1.935, "N104": 1.936, "N97": 1.955}, "iao_charge": 0.87, "Ga 2p shift, eV": {"HSE06": 0.44, "r²SCAN": 0.42, "PBEsol": 0.38}, "parts_of_PBEsol's_shift_eV": {"initial_state": 0.38, "final_state": 0.0}, "change_eV": {"HSE06": 0.42, "r²SCAN": 0.4, "PBEsol": 0.36}, "parts_of_PBEsol's_change_eV": {"initial_state": 0.36, "final_state": 0.0}, "size_check_eV": 0.03}, {"atom": "Ga81", "which": "2.0 Å from the defect's centre", "place": "6.0 Å into the GaN from interface 2", "bonds_angstrom": {"N77": 1.88, "N73": 1.88, "N69": 1.88}, "bond_angles_degrees": [120, 120, 120], "iao_charge": 0.86, "Ga 2p shift, eV": {"HSE06": 1.15, "r²SCAN": 1.1, "PBEsol": 1.05}, "parts_of_PBEsol's_shift_eV": {"initial_state": 1.2, "final_state": -0.15}, "change_eV": {"HSE06": 1.15, "r²SCAN": 1.09, "PBEsol": 1.04}, "parts_of_PBEsol's_change_eV": {"initial_state": 1.2, "final_state": -0.16}, "size_check_eV": 0.03}], "near_atoms_angstrom": {"H321": [0.0, 0.0, 0.0], "N97": [0.0, 0.0, 1.0], "Ga81": [0.0, 0.0, -1.95], "Ga125": [-1.65, 0.95, 1.45], "Ga121": [0.0, -1.9, 1.45], "Ga117": [1.65, 0.95, 1.45], "N77": [-1.62, 0.94, -1.91], "N73": [0.0, -1.88, -1.91], "N69": [1.63, 0.94, -1.91], "N106": [-3.18, 0.0, 0.75], "N110": [-1.58, -2.75, 0.75], "N104": [-1.59, 2.75, 0.75], "N101": [1.59, -2.75, 0.75], "N105": [3.18, 0.0, 0.75], "N112": [1.59, 2.75, 0.75], "Ga90": [-3.19, 0.0, -1.21], "Ga94": [-1.6, -2.76, -1.21]}, "PBEsol's initial-state changes of the near atoms' lines, with no hole, eV": {"N97 1s": 0.7, "Ga81 2p": 1.2, "Ga125 2p": 0.36, "Ga121 2p": 0.36, "Ga117 2p": 0.36, "N77 1s": 0.54, "N73 1s": 0.54, "N69 1s": 0.54, "N106 1s": 0.3, "N110 1s": 0.3, "N104 1s": 0.3, "N101 1s": 0.3, "N105 1s": 0.3, "N112 1s": 0.3, "Ga90 2p": 0.33, "Ga94 2p": 0.33}}, {"charge": "−1", "net_spin_moment_mu_B": 0, "Fermi levels at which our DFT code's HSE06 has it lowest of the charges that stayed at the defect, in eV over the valence edge of GaN where that layer comes nearest, in a gap of 3.21 eV": [2.88, 3.21], "place": "2.9 Å into the GaN from interface 1", "new_bonds_angstrom": {"Ga116–H321": 1.84, "Ga117–H321": 1.83, "Ga125–H321": 1.83}, "atoms_with_a_hole": [{"atom": "N97", "which": "2.4 Å from the defect's centre", "place": "4.3 Å into the GaN from interface 1", "bonds_angstrom": {"Ga121": 1.908, "Ga81": 1.916, "Ga117": 1.972, "Ga125": 1.972}, "iao_charge": -0.87, "N 1s shift, eV": {"HSE06": -0.79, "r²SCAN": -0.76, "PBEsol": -0.72}, "parts_of_PBEsol's_shift_eV": {"initial_state": -0.69, "final_state": -0.03}, "change_eV": {"HSE06": -0.81, "r²SCAN": -0.79, "PBEsol": -0.74}, "parts_of_PBEsol's_change_eV": {"initial_state": -0.72, "final_state": -0.02}, "size_check_eV": -0.01}, {"atom": "Ga125", "which": "bonded to the added H", "place": "3.5 Å into the GaN from interface 1", "bonds_angstrom": {"H321": 1.833, "N104": 1.971, "N97": 1.972, "N141": 1.992, "N106": 2.029}, "iao_charge": 0.83, "Ga 2p shift, eV": {"HSE06": -0.67, "r²SCAN": -0.67, "PBEsol": -0.64}, "parts_of_PBEsol's_shift_eV": {"initial_state": -0.63, "final_state": -0.01}, "change_eV": {"HSE06": -0.7, "r²SCAN": -0.69, "PBEsol": -0.67}, "parts_of_PBEsol's_change_eV": {"initial_state": -0.65, "final_state": -0.02}, "size_check_eV": -0.01}, {"atom": "Ga81", "which": "3.8 Å from the defect's centre", "place": "6.2 Å into the GaN from interface 1", "bonds_angstrom": {"N97": 1.916, "N73": 1.95, "N77": 1.952, "N69": 1.952}, "iao_charge": 0.85, "Ga 2p shift, eV": {"HSE06": -0.45, "r²SCAN": -0.44, "PBEsol": -0.41}, "parts_of_PBEsol's_shift_eV": {"initial_state": -0.4, "final_state": -0.01}, "change_eV": {"HSE06": -0.46, "r²SCAN": -0.44, "PBEsol": -0.42}, "parts_of_PBEsol's_change_eV": {"initial_state": -0.41, "final_state": -0.01}, "size_check_eV": -0.01}], "near_atoms_angstrom": {"H321": [0.0, 0.0, 0.0], "Ga125": [-1.48, -0.85, -0.65], "Ga117": [1.49, -0.86, -0.65], "Ga116": [0.0, 1.72, -0.65], "N141": [-1.64, -0.94, 1.33], "N133": [1.64, -0.94, 1.33], "N132": [0.0, 1.89, 1.33], "N97": [0.0, -1.92, -1.39], "N104": [-1.66, 0.96, -1.39], "N112": [1.66, 0.96, -1.39], "Ga145": [0.0, -1.82, 1.9], "Ga152": [-1.58, 0.92, 1.91], "Ga160": [1.58, 0.92, 1.91], "Ga124": [-3.2, 1.85, -0.7], "Ga123": [3.2, 1.85, -0.7], "Ga121": [0.0, -3.7, -0.7], "Ga81": [0.0, -1.85, -3.3]}, "PBEsol's initial-state changes of the near atoms' lines, with no hole, eV": {"Ga125 2p": -0.65, "Ga117 2p": -0.65, "Ga116 2p": -0.65, "N141 1s": -0.5, "N133 1s": -0.49, "N132 1s": -0.48, "N97 1s": -0.72, "N104 1s": -0.72, "N112 1s": -0.72, "Ga145 2p": -0.32, "Ga152 2p": -0.31, "Ga160 2p": -0.31, "Ga124 2p": -0.41, "Ga123 2p": -0.41, "Ga121 2p": -0.4, "Ga81 2p": -0.41}}], "agreement_of_the_functionals_on_the_changes": {"margin": 0.1, "all methods": {"on_each_atom's_sign": {"agree": 6, "disagree": 0}, "on_each_pair's_order": {"agree": 13, "disagree": 0, "too_close_to_tell": 2}}, "r²SCAN against HSE06": {"on_each_atom's_sign": {"agree": 6, "disagree": 0}, "on_each_pair's_order": {"agree": 14, "disagree": 0, "too_close_to_tell": 1}, "mean_difference": -0.00667, "mean_absolute_difference_as_percent_of_the_mean_size": 2.9, "mean_absolute_difference_in_changes_between_atoms_as_percent_of_their_mean_size": 3.2}, "PBEsol against HSE06": {"on_each_atom's_sign": {"agree": 6, "disagree": 0}, "on_each_pair's_order": {"agree": 13, "disagree": 0, "too_close_to_tell": 2}, "mean_difference": -0.0333, "mean_absolute_difference_as_percent_of_the_mean_size": 10.0, "mean_absolute_difference_in_changes_between_atoms_as_percent_of_their_mean_size": 10.4}}, "median minutes for one hole on 32 CPUs, with each functional starting from the last one's orbitals": {"PBEsol": 12.8, "r²SCAN": 9.3, "HSE06": 112.2}, "run_times": ["single points of the ground state in VASP, in PBEsol, then r²SCAN, then HSE06, 3 runs (320 to 321 atoms): 8,776 to 11,058 s each on 32 vCPUs (AMD EPYC, Intel Xeon).", "single points with a core hole in VASP, in PBEsol, then r²SCAN, then HSE06, 13 runs (320 to 321 atoms): 5,582 to 13,965 s each on 32 vCPUs (AMD EPYC, Intel Xeon)."]}